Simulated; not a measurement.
{"step": "CCHCC* → CHC* + C2*", "face": "W(110)", "about": "Part of a network of reactions for the thermal atomic layer deposition of W on itself. The slab was cut from the crystal at rev-vdW-DF2's lattice (a = 3.172 Å), and is 6.7 Å thick, with its lowest 50% of atoms held. In rev-vdW-DF2's tests of this slab with Cl, CO and an adatom, a finer k-mesh than the energies' moved an energy of adsorption by up to 0.04 eV (2.1%), a wider cell (where the site was the same) by 0.010 eV (0.5%), and more held layers by 0.02 eV (0.8%), where the percentages are of those energies' mean size.", "method": "Plane-wave PAW DFT in our DFT code. rev-vdW-DF2 made the structures and vibrations, from starts that learned potentials proposed, and r²SCAN+rVV10, optB88-vdW and RPBE are single points on those structures. optB88-vdW is close kin to rev-vdW-DF2, so their agreement shows little, and RPBE has no dispersion, so it binds large fragments too weakly. A star marks what is adsorbed. Each fragment is alone in its cell on a clean face, where a film that grows is crowded and rough. Energies are electronic, with no zero-point energy unless they say so. The slab is W64, with its lowest 32 atoms held, in a cell of 1.14 nm² by 22.5 Å, with a dipole correction. Its k-mesh is 3×3 for structures and 3×3 for energies, which are extrapolated from a Gaussian smearing of 0.2 eV. Each energy had a search for lower electronic states. rev-vdW-DF2's also tested for a magnet, and the other methods have spin only where it found one. Wavenumbers are with the slab held still, so by the reduced mass the stretch of a bond to one of its atoms is too low, by up to about half where that atom is much the lighter. Reactants and products are each at their lowest found, and apart, from runs that aren't among those timed here. Atoms count as bonded within 1.22 times the sum of their covalent radii plus 0.1 Å, and hollows of different stacking aren't told apart.", "search": "The learned potential PET-MAD began 18 scans and 40 guesses with the bonds half made, and refined the lowest, which it also tried at 24 other places. Another learned potential climbed from 32 copies of the lowest tops. DFT tried 1 of the lowest paths, and a lower one may exist. Moves between sites and conformers are taken to be faster than the step. One calculator jumped between all these structures, which is the likely cause of any warning on its trajectory's energy.", "known_errors": ["Against 15 barriers of small molecules on Ru, Rh, Ir and NiAl, derived from measurements (three are those of functionals that match molecular beams, one of them RPBE), the mean absolute error was 0.41 eV (46% of the mean size) in rev-vdW-DF2, 0.50 (55%) in r²SCAN+rVV10, 0.35 (39%) in optB88-vdW and 0.16 (18%) in RPBE. On average rev-vdW-DF2 put the 7 from the gas 0.56 eV (77%) too low, the 5 splittings on the surface 0.29 eV (31%) too low and the 3 recombinations 0.28 eV (22%) too high. In rev-vdW-DF2, 29 differences between them of over 0.2 eV (0.87 on average) were 58% off, and 86% had the right sign. So rev-vdW-DF2 missed our pass mark (0.2 eV and 25%, with differences under 50% off and 85% right in sign). RPBE met it. Trends between faces are barely tested. No measured case had a halogen, a precursor or a large ligand, or was on Mo or a silicide.", "A random 162 steps were searched again on PET-MAD alone, about three times as hard and from another seed. In rev-vdW-DF2 its top was over 0.1 eV lower (about 14% of a typical barrier) in 24, and that much higher in 11. Only 10 of the lower ones were converged saddles that lead to the products, and those were at most 0.5 eV lower.", "As a test of the program alone, VASP made r²SCAN+rVV10 single points on the same structures for 1099 steps of smaller fragments without spin. Its barriers differed from our DFT code's by a mean 0.004 eV (0.6% of their mean size), and by at most 0.03."], "outcome": "The top is a saddle that was converged on DFT's forces, with a negative curvature along its mode. DFT relaxations from its two sides gave the structures before and after it. Those could stop at 0.05 eV/Å, so either may be a shelf and no true minimum.", "top_above_the_reactants_eV": {"rev-vdW-DF2": 0.26, "r²SCAN+rVV10": 0.16, "optB88-vdW": 0.31, "RPBE": 0.33, "range": "0.17 eV, 64% of their mean size (0.15 eV without RPBE)"}, "reaction_energy_eV": {"rev-vdW-DF2": -1.31, "r²SCAN+rVV10": -1.62, "optB88-vdW": -1.29, "RPBE": -1.33, "range": "0.33 eV, 24% of their mean size (0.33 eV without RPBE)", "signs": "agree"}, "rates": {"about": "By transition-state theory, at kT/h over the highest in free energy of the top and the two sides, with no tunnelling, diffusion or count of equivalent paths. Where two fragments meet, a constant is per site, and is to be multiplied by both coverages. The adsorbate's atoms vibrate harmonically on a rigid slab, with imaginary modes and those under 50 cm⁻¹ raised to that, which understates the entropy of what is loosely bound.", "°C": [200, 300, 400], "forward": {"rev-vdW-DF2_zero_point_change_to_the_top_eV": -0.04, "rev-vdW-DF2_prefactor_over_the_top_at_300_°C_per_s": "5.5e+12", "log10_rate_constant_per_s": {"rev-vdW-DF2": [10.4, 10.8, 11.1], "r²SCAN+rVV10": [11.5, 11.7, 11.9], "optB88-vdW": [9.8, 10.4, 10.7], "RPBE": [9.7, 10.2, 10.6], "range": [1.8, 1.5, 1.3], "range_without_RPBE": [1.7, 1.3, 1.2]}}, "backward": {"rev-vdW-DF2_zero_point_change_to_the_top_eV": -0.02, "rev-vdW-DF2_prefactor_over_the_top_at_300_°C_per_s": "8.5e+12", "log10_rate_constant_per_s": {"rev-vdW-DF2": [-3.6, -0.7, 1.4], "r²SCAN+rVV10": [-5.8, -2.5, -0.2], "optB88-vdW": [-3.9, -0.9, 1.2], "RPBE": [-4.5, -1.4, 0.7], "range": [2.2, 1.8, 1.6], "range_without_RPBE": [2.2, 1.8, 1.6]}}}, "in_rev-vdW-DF2": {"apart": {"CCHCC*": "C to 3 W (×3); C to 1 W", "CHC*": "C to 3 W (×2)", "C2*": "C to 3 W (×2)"}, "along_the_path": {"before": {"eV_against_the_top_on_the_structures_mesh": -0.16, "parting_C2–C3_Å": 1.5, "bonded": "C to 3 W (×4)"}, "top": {"eV_against_the_top_on_the_structures_mesh": 0.0, "parting_C2–C3_Å": 1.8, "bonded": "C to 3 W (×4)"}, "after": {"eV_against_the_top_on_the_structures_mesh": -0.34, "parting_C2–C3_Å": 2.43, "bonded": "C to 3 W (×4)"}}, "at_the_top": {"bonds_to_the_slab_Å": {"C1–W(s)": [2.05, 2.22, 2.22], "C2–W(s)": [2.14, 2.25, 2.28], "C3–W(s)": [2.32, 2.41, 2.43], "C5–W(s)": [2.03, 2.16, 2.18]}, "own_bonds_Å": {"C1–C2": 1.37, "C2–C3": 1.8, "C3–H4": 1.1, "C3–C5": 1.44}, "bader_charge_e": -2.58, "bader_charges_e": {"C1": -0.77, "C2": -0.65, "C3": -0.36, "H4": 0.11, "C5": -0.91}, "work_function_eV": {"clean": 5.02, "with_it": 4.89}, "d_band_centre_of_the_bonded_atoms_when_clean_eV": 0.0, "largest_move_of_a_slab_atom_Å": 0.15, "wavenumbers_cm-1": "284i 303 351 424 433 460 472 516 545 599 821 1060 1146 1311 3002", "structure_Å": "C1 0.00 0.00 1.37; C2 1.11 -0.79 1.44; C3 0.97 -2.56 1.71; H4 0.62 -2.53 2.75; C5 2.07 -3.41 1.33; W(s) -0.43 -1.74 0.06; W(s) -1.30 0.93 0.09; W(s) 1.52 0.91 0.03; W(s) 2.53 -1.68 0.09; W(s) 0.57 -4.28 0.04; W(s) 3.39 -4.32 0.09"}}, "run_times": ["a search for a fragment's poses with the learned potential PET-MAD (69 atoms): 211 s on 16 vCPUs (Intel Xeon).", "a search for a step's saddles with the learned potential PET-MAD (69 atoms): 560 s on 16 vCPUs (Intel Xeon).", "rev-vdW-DF2 search for a saddle and its ends in our DFT code, with the learned potential PET-MAD choosing the steps (69 atoms): 388 s on 16 vCPUs (AMD EPYC).", "rev-vdW-DF2 relaxation of a slab in our DFT code (64 atoms): 78 s on 16 vCPUs (Intel Xeon).", "rev-vdW-DF2 single point on a slab in our DFT code, with a search for lower electronic states, 3 runs (64 to 69 atoms): 35 to 560 s each on 16 vCPUs (AMD EPYC, Intel Xeon).", "r²SCAN+rVV10 single point on a slab in our DFT code, with a search for lower electronic states, 2 runs (64 to 69 atoms): 190 to 196 s each on 16 vCPUs (Intel Xeon).", "optB88-vdW single point on a slab in our DFT code, with a search for lower electronic states, 2 runs (64 to 69 atoms): 75 to 120 s each on 16 vCPUs (AMD EPYC, Intel Xeon).", "RPBE single point on a slab in our DFT code, with a search for lower electronic states, 2 runs (64 to 69 atoms): 36 to 37 s each on 16 vCPUs (AMD EPYC).", "searches for saddles and their ends with a learned potential, and not DFT (69 atoms): 25 s on one shared H100.", "rev-vdW-DF2 force constants of an adsorbate by finite differences in our DFT code (69 atoms): 679 s on 16 vCPUs (AMD EPYC)."]}